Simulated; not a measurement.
{"material": "ZrO2 with Sc on 6.25% of the cation sites and Mo on 3.12% of the cation sites, stress-free", "wanted": "its permittivity, stiffness and piezoelectric constants", "series": ["Fluorite oxides with 2 Sc on cation sites and 1 Mo on cation sites, in a cell of 32 formula units, stress-free: the host changes", "ZrO2 with 2 X on cation sites and 1 Mo on cation sites, in a cell of 32 formula units, stress-free: the element X changes", "ZrO2 with 2n Sc on cation sites and n Mo on cation sites, in a cell of 32 formula units, stress-free: the number n changes"], "method": "Plane-wave PAW DFT in our DFT code, at 0 K, in a neutral periodic cell of 32 formula units, Zr29Sc2MoO64, with a smooth cutoff centred at 570 eV (510 in HSE06). Structures were searched with the learned potential PET-MAD, and relaxed on the forces of r²SCAN+rVV10. The cations are in one fixed quasi-random arrangement. The search for the tetragonal phase leans against forms in which Hf and Zr lose their eighth bond, so such a form can lie lower. The cell's edges are relaxed and its angles held, but for the monoclinic one. Values in r²SCAN, PBEsol, LDA and HSE06 are each relaxed again in that functional, on its own lattice. Gaps are between the last filled and the first empty level on four k-points that include Γ, after a search for lower electronic states. Optical permittivities and Born charges are by perturbation theory, on k-points that our DFT code refines. The ions' harmonic response, the stiffness and the Berry phases are by finite differences on the k-point (¼, ¼, ¼), and in HSE06 on those four points.", "definitions": "Permittivities are relative and at fixed strain, stiffnesses are at fixed field, and piezoelectric constants are the proper ones. All are those of one domain, with no part from moving walls, hopping defects or a change of phase. Axes 1, 2 and 3 are x, y and z, which lie along or near each cell's a, b and c. In the polar phase a is the long axis, and c points along the polarisation as counted from the fluorite structure. The tetragonal phase has a cell like the fluorite's, and its fourfold axis is that of its largest shift, which is usually a. d33f is along c, with the plane across it clamped. A mean is a third of the trace. The effective polar frequency is that at which one vibration with all the Born charges' strength would give the ions' part of the permittivity. The shifts are means along axis 3, for a field or a strain along it, and linearity is tested only there. Coordinations are Hoppe's effective ones.", "known_errors": ["Mean errors of r²SCAN+rVV10 against measurements at room temperature, with marks that were set beforehand: monoclinic and polar fluorites' static permittivity, 17% on 4 values (mark 25%); bulk yttria-stabilised zirconia's static permittivity, 21% on 4 values (mark 20%) and 44% on 1 change with doping, which misses; doped tetragonal and cubic films' static permittivity, 41% on 6 values (mark 25%), which misses; yttria-stabilised zirconia's optical permittivity, 9% on 1 value (mark 10%).", "For HfO2 and its alloys alone, the sizes were off by these amounts: static permittivity −31 to +145% (8 values).", "For ZrO2 and its alloys alone, the sizes were off by these amounts: static permittivity −11 to +27% (6 values); optical permittivity +9% (1 value).", "Laboratories differ by up to about half on these permittivities. Stiffnesses, piezoelectric constants, strained films and uncompensated vacancies weren't checked against measurements.", "Against denser k-meshes, in one or two doped cells, the semilocal permittivities, stiffnesses and e33 moved by 0.2% at most, and the shears' e by under 2%, but the one k-point splits tetragonal HfO2's two equal principal values by up to 6%.", "In 16 polar cells VASP, along our DFT code's patterns of shifts, differed on average by 2.9% in the ions' part of ε33, 3.7% in e33 and 0.6% in C33.", "In 3 doped hafnias, the standard deviation between two or three quasi-random arrangements was 0 to 2% in the monoclinic phase's mean static permittivity, 1 to 5% in the polar one's, 18 to 39% in the tetragonal one's and 7 to 43% in e33.", "In 5 doped zirconias, the standard deviation between two or three quasi-random arrangements was 0 to 1% in the monoclinic phase's mean static permittivity, 1 to 10% in the polar one's, 2 to 7% in the tetragonal one's and 3 to 32% in e33."], "phases": {"polar orthorhombic (Pca2₁)": {"mean_static_permittivity": {"r²SCAN+rVV10": 26.3, "r²SCAN": 27.8, "PBEsol": 27.7, "LDA": 25.6, "HSE06": 26.1}, "static_permittivity_11_22_33": {"r²SCAN+rVV10": [21.7, 28.1, 29.2], "r²SCAN": [22.1, 30.0, 31.5], "PBEsol": [23.1, 30.2, 29.8], "LDA": [21.8, 27.7, 27.2], "HSE06": [21.2, 28.2, 28.9]}, "mean_optical_permittivity": {"r²SCAN+rVV10": 5.16, "r²SCAN": 5.12, "PBEsol": 5.64, "LDA": 5.63, "HSE06": 4.7}, "e33_C_per_m2": {"r²SCAN+rVV10": -1.9, "r²SCAN": -2.04, "PBEsol": -1.78, "LDA": -1.89, "HSE06": -1.64}, "e31_C_per_m2": {"r²SCAN+rVV10": -2.31, "r²SCAN": -3.08, "PBEsol": -2.15, "LDA": -1.57, "HSE06": -2.54}, "e32_C_per_m2": {"r²SCAN+rVV10": -2.19, "r²SCAN": -2.48, "PBEsol": -2.05, "LDA": -1.86, "HSE06": -2.01}, "e15_C_per_m2": {"r²SCAN+rVV10": -0.33, "r²SCAN": -0.42, "PBEsol": -0.33, "LDA": -0.24, "HSE06": -0.42}, "e24_C_per_m2": {"r²SCAN+rVV10": 0.74, "r²SCAN": 0.68, "PBEsol": 0.79, "LDA": 0.8, "HSE06": 0.5}, "d33_pm_per_V": {"r²SCAN+rVV10": -2.9, "r²SCAN": -2.8, "PBEsol": -2.8, "LDA": -3.6, "HSE06": -2.1}, "d31_pm_per_V": {"r²SCAN+rVV10": -4.8, "r²SCAN": -8.8, "PBEsol": -4.4, "LDA": -1.8, "HSE06": -7.6}, "d32_pm_per_V": {"r²SCAN+rVV10": -3.4, "r²SCAN": -3.6, "PBEsol": -3.2, "LDA": -2.9, "HSE06": -2.7}, "d15_pm_per_V": {"r²SCAN+rVV10": -4.0, "r²SCAN": -5.9, "PBEsol": -4.2, "LDA": -2.7, "HSE06": -6.5}, "d24_pm_per_V": {"r²SCAN+rVV10": 8.7, "r²SCAN": 8.1, "PBEsol": 9.9, "LDA": 9.4, "HSE06": 6.0}, "d33f_pm_per_V": {"r²SCAN+rVV10": -5.23, "r²SCAN": -5.7, "PBEsol": -5.04, "LDA": -5.18, "HSE06": -4.39}, "C11_C22_C33_GPa": {"r²SCAN+rVV10": [341, 372, 364], "r²SCAN": [294, 363, 362], "PBEsol": [333, 361, 353], "LDA": [381, 382, 365], "HSE06": [285, 376, 377]}, "C23_C13_C12_GPa": {"r²SCAN+rVV10": [118, 95, 128], "r²SCAN": [111, 74, 103], "PBEsol": [118, 98, 129], "LDA": [128, 119, 154], "HSE06": [118, 75, 104]}, "C44_C55_C66_GPa": {"r²SCAN+rVV10": [85, 83, 120], "r²SCAN": [83, 73, 113], "PBEsol": [79, 78, 114], "LDA": [84, 89, 126], "HSE06": [82, 66, 106]}, "Hill_bulk_and_shear_moduli_GPa": {"r²SCAN+rVV10": [195, 105], "r²SCAN": [175, 100], "PBEsol": [193, 99], "LDA": [214, 107], "HSE06": [179, 97]}, "gap_eV": {"r²SCAN+rVV10": 2.24, "r²SCAN": 2.27, "PBEsol": 1.96, "LDA": 1.93, "HSE06": 3.5}, "lattice_constants_A": {"r²SCAN+rVV10": [5.268, 5.049, 5.076], "r²SCAN": [5.286, 5.061, 5.091], "PBEsol": [5.253, 5.039, 5.064], "LDA": [5.206, 5.003, 5.023], "HSE06": [5.291, 5.05, 5.082]}, "what_explains_them_in_r²SCAN+rVV10": {"volume_per_cation_site_A3": 33.75, "density_g_per_cm3": 5.928, "by_element": {"Sc": {"coordination": 6.4, "bond_A": 2.149, "bader_charge_e": 2.14, "mean_born_charge_e": 4.1, "shift_against_O_pm_per_MV_per_cm": 1.02, "shift_against_O_pm_per_percent_of_strain": -1.47}, "Zr": {"coordination": 6.7, "bond_A": 2.143, "bader_charge_e": 2.69, "mean_born_charge_e": 5.39, "shift_against_O_pm_per_MV_per_cm": 0.96, "shift_against_O_pm_per_percent_of_strain": -1.27}, "Mo": {"coordination": 5.8, "bond_A": 1.946, "bader_charge_e": 2.86, "mean_born_charge_e": 6.44, "shift_against_O_pm_per_MV_per_cm": 1.16, "shift_against_O_pm_per_percent_of_strain": -1.64}, "O": {"coordination": 3.3, "bond_A": 2.131, "bader_charge_e": -1.33, "mean_born_charge_e": -2.67}}, "largest_shear_stress_that_the_held_shape_leaves_GPa": 0.6, "anions'_mean_polar_shift_A": 0.281, "effective_polar_frequency_per_cm": 300, "ions'_part_of_the_permittivity_33": {"linear": 24.1, "between fields of ±1 MV/cm": 24.1}, "with_the_ions_clamped": {"e33_C_per_m2": 0.66, "C33_GPa": 423}, "ions'_part_of_e33_C_per_m2": {"linear": -2.56, "between strains of ±0.5%": -2.56}}}, "tetragonal (P4₂/nmc)": {"mean_static_permittivity": {"r²SCAN+rVV10": 42.7, "r²SCAN": 47.8, "PBEsol": 45.9, "LDA": 37.7, "HSE06": 44.7}, "static_permittivity's_principal_values": {"r²SCAN+rVV10": [19.7, 53.7, 54.8], "r²SCAN": [19.5, 60.9, 63.1], "PBEsol": [21.4, 58.0, 58.4], "LDA": [22.5, 44.6, 46.0], "HSE06": [19.9, 55.5, 58.7]}, "mean_optical_permittivity": {"r²SCAN+rVV10": 5.14, "r²SCAN": 5.11, "PBEsol": 5.63, "LDA": 5.66, "HSE06": 4.74}, "Hill_bulk_and_shear_moduli_GPa": {"r²SCAN+rVV10": [188, 67]}, "gap_eV": {"r²SCAN+rVV10": 2.7, "r²SCAN": 2.71, "PBEsol": 2.41, "LDA": 2.35, "HSE06": 3.93}, "lattice_constants_A": {"r²SCAN+rVV10": [5.192, 5.081, 5.08], "r²SCAN": [5.218, 5.092, 5.091], "PBEsol": [5.168, 5.069, 5.068], "LDA": [5.096, 5.03, 5.031], "HSE06": [5.195, 5.076, 5.075]}, "share_of_Hf_and_Zr_with_eight_bonds_of_those_that_vacancies_allow": {"r²SCAN+rVV10": 1.0, "r²SCAN": 1.0, "PBEsol": 1.0, "LDA": 1.0, "HSE06": 1.0}, "what_explains_them_in_r²SCAN+rVV10": {"volume_per_cation_site_A3": 33.5, "density_g_per_cm3": 5.972, "by_element": {"Sc": {"coordination": 6.4, "bond_A": 2.163, "bader_charge_e": 2.14, "mean_born_charge_e": 4.08, "shift_against_O_pm_per_MV_per_cm": 2.32}, "Zr": {"coordination": 6.7, "bond_A": 2.154, "bader_charge_e": 2.7, "mean_born_charge_e": 5.46, "shift_against_O_pm_per_MV_per_cm": 1.94}, "Mo": {"coordination": 4.0, "bond_A": 1.802, "bader_charge_e": 2.81, "mean_born_charge_e": 5.89, "shift_against_O_pm_per_MV_per_cm": 1.7}, "O": {"coordination": 3.2, "bond_A": 2.132, "bader_charge_e": -1.33, "mean_born_charge_e": -2.69}}, "largest_shear_stress_that_the_held_shape_leaves_GPa": 0.2, "anions'_mean_tetragonal_shift_along_a_b_c_A": [0.26, 0.04, 0.05], "effective_polar_frequency_per_cm": 225, "ions'_part_of_the_permittivity_33": {"linear": 49.0, "between fields of ±1 MV/cm": 49.0}}}, "monoclinic (P2₁/c)": {"mean_static_permittivity": {"r²SCAN+rVV10": 20.4, "r²SCAN": 20.7, "PBEsol": 21.3, "LDA": 20.1, "HSE06": 19.9}, "static_permittivity's_principal_values": {"r²SCAN+rVV10": [16.3, 21.4, 23.4], "r²SCAN": [16.7, 21.6, 23.7], "PBEsol": [17.2, 22.2, 24.5], "LDA": [16.2, 21.0, 23.2], "HSE06": [16.3, 20.6, 22.8]}, "mean_optical_permittivity": {"r²SCAN+rVV10": 4.99, "r²SCAN": 4.95, "PBEsol": 5.43, "LDA": 5.43, "HSE06": 4.57}, "Hill_bulk_and_shear_moduli_GPa": {"r²SCAN+rVV10": [162, 90]}, "gap_eV": {"r²SCAN+rVV10": 2.15, "r²SCAN": 2.15, "PBEsol": 1.84, "LDA": 1.85, "HSE06": 3.31}, "lattice_constants_A": {"r²SCAN+rVV10": [5.283, 5.117, 5.22], "r²SCAN": [5.326, 5.143, 5.212], "PBEsol": [5.288, 5.117, 5.2], "LDA": [5.23, 5.073, 5.169], "HSE06": [5.322, 5.14, 5.185]}, "what_explains_them_in_r²SCAN+rVV10": {"angles_deg": [90.0, 90.0, 99.2], "volume_per_cation_site_A3": 34.82, "density_g_per_cm3": 5.745, "by_element": {"Sc": {"coordination": 6.4, "bond_A": 2.146, "bader_charge_e": 2.12, "mean_born_charge_e": 4.02, "shift_against_O_pm_per_MV_per_cm": 0.6}, "Zr": {"coordination": 6.7, "bond_A": 2.139, "bader_charge_e": 2.68, "mean_born_charge_e": 5.33, "shift_against_O_pm_per_MV_per_cm": 0.58}, "Mo": {"coordination": 5.9, "bond_A": 1.951, "bader_charge_e": 2.85, "mean_born_charge_e": 6.37, "shift_against_O_pm_per_MV_per_cm": 0.58}, "O": {"coordination": 3.4, "bond_A": 2.131, "bader_charge_e": -1.33, "mean_born_charge_e": -2.64}}, "largest_shear_stress_that_the_held_shape_leaves_GPa": 0.3, "effective_polar_frequency_per_cm": 346, "ions'_part_of_the_permittivity_33": {"linear": 16.3, "between fields of ±1 MV/cm": 16.3}}}}, "changes": {"from": "ZrO2, stress-free", "the polar phase's mean static permittivity": {"r²SCAN+rVV10": 1.3, "r²SCAN": 2.0, "PBEsol": 1.3, "LDA": 1.1, "HSE06": 1.3, "methods_agree_on_the_sign": "yes"}, "the polar phase's e33, in C/m²": {"r²SCAN+rVV10": -0.24, "r²SCAN": -0.56, "PBEsol": -0.22, "LDA": -0.11, "HSE06": -0.23, "methods_agree_on_the_sign": "yes"}, "the polar phase's d33 with its plane clamped, in pm/V": {"r²SCAN+rVV10": -0.8, "r²SCAN": -1.8, "PBEsol": -0.75, "LDA": -0.42, "HSE06": -0.83, "methods_agree_on_the_sign": "yes"}, "the tetragonal phase's mean static permittivity": {"r²SCAN+rVV10": -6.0, "r²SCAN": -9.0, "PBEsol": -5.6, "LDA": -2.5, "HSE06": -7.6, "methods_agree_on_the_sign": "yes"}, "the monoclinic phase's mean static permittivity": {"r²SCAN+rVV10": 0.6, "r²SCAN": 0.6, "PBEsol": 0.7, "LDA": 0.6, "HSE06": 0.7, "methods_agree_on_the_sign": "yes"}}, "r²SCAN+rVV10_structure_of_the_polar_phase": {"cell_A": [[10.536, 0.0, 0.0], [0.0, 10.097, 0.0], [0.0, 0.0, 10.152]], "fractional_positions": {"Sc": "0.9843 0.9915 0.9998; 0.4798 0.4973 0.4936", "Zr": "0.9838 0.9904 0.5013; 0.0166 0.7599 0.7514; 0.0140 0.7609 0.2508; 0.9854 0.4922 0.9995; 0.9882 0.4907 0.4998; 0.0179 0.2530 0.7472; 0.0167 0.2558 0.2468; 0.7669 0.9891 0.7530; 0.7669 0.9925 0.2507; 0.7383 0.7618 0.0082; 0.7318 0.7578 0.5005; 0.7647 0.4911 0.2512; 0.7311 0.2534 0.0033; 0.7382 0.2584 0.4986; 0.4857 0.9901 0.9979; 0.4852 0.9958 0.4991; 0.5096 0.7572 0.7417; 0.5145 0.7591 0.2504; 0.4833 0.4921 0.0025; 0.5144 0.2591 0.7508; 0.5151 0.2628 0.2550; 0.2641 0.9907 0.7512; 0.2646 0.9917 0.2479; 0.2329 0.7603 0.9999; 0.2341 0.7580 0.4985; 0.2683 0.4903 0.7486; 0.2652 0.4919 0.2496; 0.2324 0.2566 0.0013; 0.2388 0.2602 0.4993", "Mo": "0.7672 0.4883 0.7505", "O": "0.8654 0.8481 0.8737; 0.8826 0.8537 0.6251; 0.8657 0.8572 0.3765; 0.8807 0.8537 0.1271; 0.9296 0.5804 0.8089; 0.8116 0.5841 0.5845; 0.9299 0.5929 0.3258; 0.8171 0.5894 0.0691; 0.8525 0.3638 0.8659; 0.8878 0.3582 0.6258; 0.8674 0.3564 0.3734; 0.8841 0.3552 0.1196; 0.9312 0.0917 0.8202; 0.8170 0.0906 0.5729; 0.9330 0.0916 0.3236; 0.8167 0.0905 0.0729; 0.6168 0.8786 0.8731; 0.6343 0.8963 0.6243; 0.6162 0.8939 0.3755; 0.6333 0.8968 0.1248; 0.6918 0.6351 0.8116; 0.5670 0.6623 0.5679; 0.6842 0.6610 0.3188; 0.5694 0.6598 0.0680; 0.6181 0.3974 0.8736; 0.6527 0.3958 0.6375; 0.6181 0.3959 0.3807; 0.6326 0.3935 0.1268; 0.6801 0.1545 0.8252; 0.5675 0.1661 0.5691; 0.6834 0.1609 0.3207; 0.5646 0.1604 0.0706; 0.3645 0.8551 0.8728; 0.3838 0.8586 0.6233; 0.3654 0.8575 0.3739; 0.3855 0.8554 0.1228; 0.4362 0.5914 0.8217; 0.3161 0.5952 0.5741; 0.4313 0.5922 0.3149; 0.3157 0.5901 0.0679; 0.3668 0.3557 0.8755; 0.3889 0.3581 0.6248; 0.3656 0.3578 0.3737; 0.3827 0.3548 0.1253; 0.4356 0.0882 0.8174; 0.3170 0.0908 0.5695; 0.4341 0.0917 0.3200; 0.3178 0.0874 0.0662; 0.1164 0.8939 0.8745; 0.1330 0.8925 0.6253; 0.1149 0.8956 0.3750; 0.1352 0.8899 0.1269; 0.1791 0.6553 0.8215; 0.0633 0.6607 0.5689; 0.1809 0.6593 0.3205; 0.0636 0.6589 0.0690; 0.1113 0.3897 0.8739; 0.1379 0.3941 0.6233; 0.1159 0.3937 0.3737; 0.1329 0.3962 0.1233; 0.1861 0.1605 0.8177; 0.0680 0.1597 0.5693; 0.1852 0.1607 0.3185; 0.0692 0.1585 0.0714"}}, "run_times": ["one phase's search with PET-MAD, and its r²SCAN+rVV10 relaxations in our DFT code, 6 runs (96 atoms): 184 to 494 s each on 8 vCPUs (AMD EPYC, Intel Xeon).", "r²SCAN+rVV10 relaxations and responses to fields and strains, for 3 phases, in our DFT code (96 atoms): 5,250 s on 16 vCPUs (Intel Xeon).", "the phases relaxed again in r²SCAN, in our DFT code, with steps from PET-MAD (96 atoms): 606 s on 8 vCPUs (Intel Xeon).", "r²SCAN relaxations and responses to fields and strains, for 3 phases, in our DFT code (96 atoms): 4,459 s on 16 vCPUs (Intel Xeon).", "the phases relaxed again in PBEsol, in our DFT code, with steps from PET-MAD (96 atoms): 241 s on 8 vCPUs (Intel Xeon).", "PBEsol relaxations and responses to fields and strains, for 3 phases, in our DFT code (96 atoms): 1,835 s on 16 vCPUs (Intel Xeon).", "the phases relaxed again in LDA, in our DFT code, with steps from PET-MAD (96 atoms): 404 s on 8 vCPUs (Intel Xeon).", "LDA relaxations and responses to fields and strains, for 3 phases, in our DFT code (96 atoms): 1,134 s on 16 vCPUs (Intel Xeon).", "HSE06 relaxations and responses to fields and strains, for 3 phases, in our DFT code (96 atoms): 14,689 s on 16 vCPUs (AMD EPYC)."]}